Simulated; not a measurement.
{"defect": "P in place of Si", "passivant": "H", "place": "3.4 Å into the Si from interface 1, the (001) interface of Si₀.₅Ge₀.₅ under Si", "stack": "Si₀.₅Ge₀.₅ on Si(001)", "series": ["H beside an impurity on one Si site of Si (at Si143) in a stack of Si₀.₅Ge₀.₅ on Si(001), by the impurity"], "model": "The clean cell has 240 atoms and is 12.2 × 12.2 Å in the plane. It repeats 17 Å of Si₀.₅Ge₀.₅ and 16 Å of Si, with no vacuum. The cell is a coherent (001) superlattice of 17 Å of Si₀.₅Ge₀.₅ and 16 Å of Si, with Si's r²SCAN lattice constant in the plane (a = 5.444 Å). The Si₀.₅Ge₀.₅ is compressed by 1.9%. The alloy is quasi-random, with nearly its mean composition in each plane, and its band edges are those of a small cell that was chosen to match larger random ones'. It was built from the ideal lattices, and r²SCAN relaxed its atoms and, with the alloy ordered, its period.", "method": "Plane-wave PAW DFT in our DFT code, with waves that fade out about a cutoff of 510 eV and end at 561, the one k-point (¼, ¼, ¼) and 0.01 eV of Gaussian smearing. The meta-GGA r²SCAN and the screened hybrid HSE06 each relaxed all the atoms, at a fixed lattice. The learned potential PET-MAD, which knows no charge, relaxed 46 starts of the bare defect and 84 with the passivant, and proposed their forms. Rough neutral single points, and then the relaxed states' orbitals, suggested which charges could be stable with the Fermi level between about -0.5 and 1.1 eV on HSE06's scale below. No charge past ±4 was tried, nor past ±2 in a cell that differs from the clean one only by an O atom or an added H. r²SCAN relaxed the likeliest forms, and any that were built by rule, with the charge +1, 0 or −1 when bare and +2, +1, 0, −1 or −2 with the passivant. In each charge that the bare defect or the passivated one held, it also relaxed any new form among the lowest two that another learned potential found from those forms and 32 or more distortions. For the bare and the passivated defect that search had two rounds, whose starts and forms are counted together, repeats included. The second had more and other distortions, and handed up to twice as many forms to r²SCAN. HSE06 relaxed the lowest of them, and further starts. Each charge's lowest state was then solved again with a free spin and a search for lower electronic states. A charge counts only if it stays at the defect, and its periodic images are removed by this study's own solution of Komsa and Pasquarello's model for layered dielectrics. The single points are only of the charges that HSE06 holds. So small a cell can't show a shallow level. A layer's band edges are calculated apart, in the same functional on a k-mesh, and lined up by the potential at its inner atoms. They are the bulk material's, and lack a thin layer's confinement, though a monolayer's are those of the lone sheet. A crystal's have r²SCAN's shift from spin–orbit coupling, which nothing else has, and a glass's lie in the tails of its bands. No energy has vibrations or temperature.", "known_errors": "Against 10 measured activation energies of H₂'s reaction with dangling bonds and of the H's loss, with zero-point terms, HSE06 was 0.35 eV off on average (16% of their size). That missed our marks, but beat predicting no change between like cases. The others' mean misses were: HISS 0.36 eV (17%), r²SCAN 0.39 eV (18%). At the Si and Ge of a channel, its barriers counted from H₂ in the gas were on average 0.33 eV too low (21%), and its energies to free an H atom 0.48 eV too high (18%). Some of the measured barriers count from H₂ dissolved in the oxide, which could move that first error by 0.1 eV (6%) either way. Those are all in Si, SiGe, SiC or SiO₂, and no other material's, passivant's or step's energy was checked. r²SCAN's anharmonic X–H stretches were on average 2.6% from 12 measured ones, some of them on free surfaces. That failed our check, as it did no better between like cases than predicting no change. Against 10 measured levels of dangling bonds at Si and SiC under SiO₂, HSE06 was 0.58 eV off on average (28% of the gap). That failed our check, as it did no better between like cases than predicting no change. On Si its +1/0 levels were on average 0.31 eV too low (28%), and its 0/−1 levels 0.13 eV too high (12%). On SiC those of a C adatom over a second-layer C, which may not be the measured centre, were 2.01 eV too high (62%). Against 46 measured levels of main-group defects in bulk crystals, placed in the middle of such stacks' channels, HSE06 gave a value for 43, and was 0.13 eV off on average (7% of the gap). That missed our marks, but beat predicting no change between like cases. Against 24 measured levels of transition metals placed likewise, HSE06 was 0.18 eV off on average (13% of the gap). That passed our check. Against 7 measured valence offsets of heterojunctions, HSE06 was 0.12 eV off on average (23% of their size). That missed our marks, but beat predicting no change between like cases. HSE06's isotropic hyperfine couplings were a median of 22% from 9 measured ones. That missed our marks, but beat predicting no change between like cases. This stack's HSE06 barrier for holes from Si₀.₅Ge₀.₅ into Si, as a mean over its interfaces, is 0.15 eV (42%) over one laboratory's measurement. A 4×4 k-mesh moved r²SCAN's formation energies of seven defects by up to 0.03 eV (about 1%) in a stack on Si that is 12 Å wide, and a Si vacancy's by 0.18 eV (about 5%) in one of 11 Å. The search for forms had one round unless the method says two, and it can miss a lower one, above all in a glass. After one round, a harder search put some charge over 0.1 eV lower in r²SCAN in 18 of 70 random defects, by 0.55 eV on average (19% of those formation energies) and up to 1.3. After two, a third round did so in 8 of 50 others, by 0.47 eV on average (23% of those formation energies) and up to 1.0. A state with fewer than two unpaired electrons had our DFT code's light search for lower electronic states, and its standard one lowered none of 180 such states. In 139 defects, VASP's r²SCAN levels on the same structures differed by 0.02 eV on average (0.8% of the first layer's HSE06 gap). In 73 cases drawn at random, a wider search from another seed found a passivated form over 0.1 eV lower in r²SCAN for 21, by up to 3.44 eV (74% of its binding energy). In 69 cases, VASP's r²SCAN binding energy on the same structures differed by 0.03 eV on average (0.5%).", "notes": ["In HSE06's charge +2 and 0 the passivant isn't bonded to P241, as it is in the rest. A level between the two sorts moves the passivant, which may have a barrier.", "The lone interstitial: In HSE06's charge +1 it brings the new bonds Si190–H241 and Si192–H241. In HSE06's charge −1 it brings the new bond Si183–H241.", "In HSE06 the conduction band of Si reaches into the gap of Si₀.₅Ge₀.₅, to 0.61 eV, so a level or a Fermi level over that lies in that band.", "Bare: None of the other charges that were tried gave HSE06 a deep level in that range. This cell can't show a shallow level.", "With the passivant: In charge 0 it lies 4.6 Å into the Si from interface 1, the (001) interface of Si₀.₅Ge₀.₅ under Si.", "With the passivant: At a level outside the gap of Si₀.₅Ge₀.₅, one of the two charges would in time give its carrier to those bands. It stays at the defect here, since this thin cell's gap is wider or its own atoms hold it."], "conventions": "Edges, levels and orbitals count from each functional's own valence edge of Si₀.₅Ge₀.₅, where that layer comes nearest to the bare defect, though a lone interstitial inside that layer counts from the edge at its own place. A built-in field makes that edge vary with depth, which moves any energy that changes the charge. A binding energy is what it takes to remove the passivant, and a reaction energy is negative where passivation gives energy off. An energy at an edge or at mid-gap has the Fermi level there in Si₀.₅Ge₀.₅, and each defect in its lowest held charge. Atoms keep their numbers in the clean stack, added ones follow those, and z runs across the layers. Each near atom is at its periodic image nearest the defect, so a bond may cross the cell's edge. An IAO charge is an atom's charge in our DFT code's intrinsic atomic orbitals.", "band_edges_eV": {"HSE06": {"Si₀.₅Ge₀.₅": {"valence": 0.0, "conduction": 0.73}, "Si": {"valence": -0.51, "conduction": 0.61}}, "HISS": {"Si₀.₅Ge₀.₅": {"valence": 0.0, "conduction": 0.98}, "Si": {"valence": -0.55, "conduction": 0.86}}, "TASK": {"Si₀.₅Ge₀.₅": {"valence": 0.0, "conduction": 0.72}, "Si": {"valence": -0.49, "conduction": 0.51}}, "r²SCAN": {"Si₀.₅Ge₀.₅": {"valence": 0.0, "conduction": 0.42}, "Si": {"valence": -0.48, "conduction": 0.28}}, "G₀W₀ from HSE06, in the bulk crystal, on HSE06's scale, with no like correction to the defect's levels": {"known_error": "G₀W₀'s edges aren't shown to be better than the hybrids'. It has no vertex terms or vibrations, its gap of Si is 1.41 eV, or 26% over the 1.12 measured at room temperature, and a start from r²SCAN made seven crystals' gaps 6 to 15% narrower.", "Si₀.₅Ge₀.₅": {"valence": -0.55, "conduction": 0.42}, "Si": {"valence": -1.06, "conduction": 0.35}}}, "binding_energy_eV": {"against a free H atom": {"with both in charge +1": {"HSE06": 0.62, "HISS": 0.58, "r²SCAN": 0.78}, "at the valence edge": {"HSE06": 0.93, "HISS": 0.69, "r²SCAN": 1.21}, "at mid-gap": {"HSE06": 1.3, "HISS": 1.15, "r²SCAN": 1.42}, "at the conduction edge": {"HSE06": 1.66, "HISS": 1.64, "r²SCAN": 1.62}}, "against interstitial H, as found at one place 6.8 Å into the Si": {"at the valence edge, where HSE06 gives that the charge +1": {"HSE06": 0.05, "r²SCAN": 0.43}, "at mid-gap, where HSE06 gives that the charge −1": {"HSE06": 0.58, "r²SCAN": 0.57}, "at the conduction edge, where HSE06 gives that the charge −1": {"HSE06": 0.58, "r²SCAN": 0.57}}}, "reaction_energy_at_mid-gap_eV": {"exchanging atoms with H₂ molecules": {"HSE06": 0.97, "HISS": 1.11, "r²SCAN": 0.92}}, "effect on the gap of Si₀.₅Ge₀.₅": {"bare, it has the charge +1 across the gap, as a fixed charge or an ionised donor; with the passivant, it is neutral across the gap": ["HSE06", "TASK", "r²SCAN"], "bare, it has the charge +1 across the gap, as a fixed charge or an ionised donor; with the passivant, it has a deep level in the gap": ["HISS"]}, "lowest_held_charges_as_the_Fermi_level_rises_through_that_gap": {"bare": {"HSE06": ["+1"], "HISS": ["+1"], "TASK": ["+1"], "r²SCAN": ["+1"]}, "passivated": {"HSE06": ["0"], "HISS": ["+2", "0"], "TASK": ["0"], "r²SCAN": ["0"]}}, "charge_transition_levels_eV": {"bare": "No deep level was found.", "passivated": {"+2/+1, which are never the lowest together in HSE06": {"HSE06": -0.05, "HISS": 0.11, "TASK": -0.27, "r²SCAN": -0.29}, "+2/0": {"HSE06": -0.18, "HISS": 0.01, "TASK": -0.33, "r²SCAN": -0.36}, "+1/0, which are never the lowest together in HSE06": {"HSE06": -0.31, "HISS": -0.08, "TASK": -0.4, "r²SCAN": -0.43}}}, "agreement_of_the_functionals": {"spread_of_the_binding_energy_at_mid-gap": "0.27 eV, or 21% of HSE06's binding energy", "all_give_the_reaction_with_the_elements_one_sign": true}, "bare_at_mid-gap_in_HSE06": [{"charge": "+1", "net_spin_moment_mu_B": 0, "atoms": [{"atom": "P241", "bonds_angstrom": {"Si158": 2.339, "Si138": 2.34, "Si133": 2.344, "Si153": 2.345}, "bond_angles_degrees": [109.0, 109.4, 109.4, 109.6, 109.7, 109.7], "iao_charge": -0.02}], "new_bonds_angstrom": {"Si133–P241": 2.34, "Si138–P241": 2.34, "Si153–P241": 2.34, "Si158–P241": 2.34}, "largest_move_of_a_host_atom_angstrom": {"within 5 Å": 0.02, "beyond": 0.02}, "included_correction_for_periodic_images_eV": 0.06}], "passivated_in_HSE06": [{"charge": "+2", "net_spin_moment_mu_B": 0, "atoms": [{"atom": "P241", "bonds_angstrom": {"Si138": 2.336, "Si153": 2.341, "Si158": 2.342, "Si133": 2.348}, "bond_angles_degrees": [106.9, 109.3, 109.7, 109.8, 110.1, 111.0], "iao_charge": -0.02}, {"atom": "H242", "bonds_angstrom": {"Si148": 1.58, "Si155": 1.59}, "bond_angles_degrees": [173.5], "iao_charge": -0.14}, {"atom": "Si148", "bonds_angstrom": {"H242": 1.58, "Si159": 2.329, "Si131": 2.346, "Si138": 2.348}, "bond_angles_degrees": [97.7, 101.2, 104.3, 115.6, 116.5, 117.2], "iao_charge": 0.22, "iao_charge_in_the_clean_stack": 0.0}, {"atom": "Si155", "bonds_angstrom": {"H242": 1.59, "Si168": 2.334, "Si165": 2.334, "Si145": 2.336}, "bond_angles_degrees": [99.2, 100.7, 102.5, 116.1, 116.5, 117.1], "iao_charge": 0.23, "iao_charge_in_the_clean_stack": 0.0}], "new_bonds_angstrom": {"Si133–P241": 2.35, "Si138–P241": 2.34, "Si148–H242": 1.58, "Si153–P241": 2.34, "Si155–H242": 1.59, "Si158–P241": 2.34}, "broken_bonds_angstrom": {"Si148–Si155": 3.17}, "largest_move_of_a_host_atom_angstrom": {"within 5 Å": 0.41, "beyond": 0.04}, "included_correction_for_periodic_images_eV": 0.22}, {"charge": "+1", "net_spin_moment_mu_B": 1, "atoms": [{"atom": "P241", "bonds_angstrom": {"H242": 1.629, "Si158": 2.287, "Si138": 2.291, "Si133": 2.293}, "bond_angles_degrees": [99.4, 99.5, 99.9, 117.1, 117.2, 117.5], "iao_charge": 0.02}, {"atom": "H242", "bonds_angstrom": {"P241": 1.629, "Si153": 1.652}, "bond_angles_degrees": [179.2], "iao_charge": -0.06}], "new_bonds_angstrom": {"Si133–P241": 2.29, "Si138–P241": 2.29, "Si153–H242": 1.65, "Si158–P241": 2.29, "P241–H242": 1.63}, "largest_move_of_a_host_atom_angstrom": {"within 5 Å": 0.42, "beyond": 0.06}, "hirshfeld_spins": {"P241": 0.3, "Si153": 0.24, "H242": 0.05}, "hyperfine_couplings_MHz": [{"atom": "P241", "isotope": "P-31", "isotropic": 379.6, "principal_values": [241.6, 241.8, 655.4]}, {"atom": "Si153", "isotope": "Si-29", "isotropic": -105.6, "principal_values": [-190.1, -63.4, -63.4]}, {"atom": "H242", "isotope": "H-1", "isotropic": -24.9, "principal_values": [-46.7, -46.7, 18.6]}, {"atom": "Si166", "isotope": "Si-29", "isotropic": 5.7, "principal_values": [3.2, 6.4, 7.4]}], "localised_orbitals": [{"eV": -0.83, "spin": "up", "filling": 1.0, "share_on_the_near_atoms": 0.61, "largest_shares": {"P241": 0.19, "Si153": 0.12, "H242": 0.1}}, {"eV": 0.15, "spin": "down", "filling": 0.0, "share_on_the_near_atoms": 0.67, "largest_shares": {"P241": 0.19, "Si153": 0.14, "H242": 0.11}}], "included_correction_for_periodic_images_eV": 0.06}, {"charge": "0", "net_spin_moment_mu_B": 0, "atoms": [{"atom": "P241", "bonds_angstrom": {"Si138": 2.309, "Si133": 2.311, "Si158": 2.324, "Si153": 2.357}, "bond_angles_degrees": [96.4, 111.1, 111.2, 112.2, 112.2, 112.8], "iao_charge": -0.05}, {"atom": "H242", "bonds_angstrom": {"Si153": 1.647}, "iao_charge": -0.23}], "new_bonds_angstrom": {"Si133–P241": 2.31, "Si138–P241": 2.31, "Si153–P241": 2.36, "Si153–H242": 1.65, "Si158–P241": 2.32}, "largest_move_of_a_host_atom_angstrom": {"within 5 Å": 0.36, "beyond": 0.08}, "included_correction_for_periodic_images_eV": 0.0, "near_atoms_angstrom": {"P241": [0.04, -0.12, -1.25], "H242": [-0.04, 0.12, 1.25], "Si153": [-0.49, 1.47, 0.41], "Si158": [0.61, -1.84, 0.21], "Si162": [-1.21, -2.47, 1.57], "Si168": [2.45, -1.25, 1.57], "Si138": [1.84, 0.53, -2.53], "Si166": [-2.48, 1.16, 1.62], "Si163": [1.29, 2.41, 1.62], "Si133": [-1.79, -0.7, -2.54], "Si173": [-1.83, -0.66, 2.94], "Si178": [1.86, 0.56, 2.95], "Si146": [-1.14, 3.42, -1.05], "Si147": [1.24, -3.69, -1.15], "Si183": [0.02, -0.06, 4.28], "Si126": [-2.37, 1.17, -3.84], "Si123": [1.2, 2.37, -3.85], "Si128": [2.49, -1.3, -3.86], "Si122": [-1.2, -2.56, -3.86]}}], "hydrogen's_vibrations_in_r²SCAN": {"charge": "0", "stretches_with_only_that_bond's_atoms_moving_per_cm": [{"bond": "Si153–H242", "length_angstrom": 1.632, "with_H": {"harmonic": 1309}, "with_D": {"harmonic": 942, "anharmonic_fundamental": 875}}], "harmonic_modes_of_its_H_with_all_other_atoms_held_per_cm": [748, 891, 1307], "their_zero_point_energy_eV": {"H": 0.183, "D": 0.129}}, "higher_forms_with_the_passivant": {"charge +2": {"r²SCAN": [{"eV_higher": 0.04, "net_spin_moment_mu_B": 0, "new_bonds_angstrom": {"Si133–P241": 2.34, "Si138–P241": 2.31, "Si138–H242": 1.58, "Si148–H242": 1.62, "Si153–P241": 2.36, "Si158–P241": 2.35}, "broken_bonds_angstrom": {"Si138–Si148": 3.17}}, {"eV_higher": 0.29, "net_spin_moment_mu_B": 0, "new_bonds_angstrom": {"Si133–P241": 2.3, "Si138–P241": 2.29, "Si153–H242": 1.69, "Si158–P241": 2.29, "P241–H242": 1.58}}, {"eV_higher": 0.34, "net_spin_moment_mu_B": 0, "new_bonds_angstrom": {"Si133–P241": 2.3, "Si138–P241": 2.29, "Si153–P241": 2.3, "Si158–H242": 1.68, "P241–H242": 1.58}}]}, "charge +1": {"HSE06": [{"eV_higher": 0.17, "net_spin_moment_mu_B": 1, "new_bonds_angstrom": {"Si133–P241": 2.32, "Si138–P241": 2.28, "Si138–H242": 1.65, "Si148–H242": 1.63, "Si153–P241": 2.35, "Si158–P241": 2.35}, "broken_bonds_angstrom": {"Si138–Si148": 3.27}}], "r²SCAN": [{"eV_higher": 0.04, "net_spin_moment_mu_B": 1, "new_bonds_angstrom": {"Si133–P241": 2.29, "Si138–H242": 1.65, "Si153–P241": 2.29, "Si158–P241": 2.29, "P241–H242": 1.63}}, {"eV_higher": 0.16, "net_spin_moment_mu_B": 1, "new_bonds_angstrom": {"Si133–P241": 2.32, "Si138–P241": 2.28, "Si138–H242": 1.64, "Si148–H242": 1.63, "Si153–P241": 2.36, "Si158–P241": 2.35}, "broken_bonds_angstrom": {"Si138–Si148": 3.27}}]}, "charge 0": {"HSE06": [{"eV_higher": 0.06, "net_spin_moment_mu_B": 0, "new_bonds_angstrom": {"Si133–P241": 2.26, "Si138–P241": 2.26, "Si153–H242": 1.48, "Si158–P241": 2.26}}], "r²SCAN": [{"eV_higher": 0.07, "net_spin_moment_mu_B": 0, "new_bonds_angstrom": {"Si133–P241": 2.25, "Si138–P241": 2.25, "Si153–H242": 1.49, "Si158–P241": 2.25}}, {"eV_higher": 0.11, "net_spin_moment_mu_B": 0, "new_bonds_angstrom": {"Si133–P241": 2.26, "Si138–P241": 2.26, "Si153–P241": 2.26, "Si158–H242": 1.49}}, {"eV_higher": 0.18, "net_spin_moment_mu_B": 0, "new_bonds_angstrom": {"Si138–P241": 2.31, "Si153–P241": 2.32, "Si158–P241": 2.31, "P241–H242": 1.54}}]}}, "charges_tried_and_not_held_with_the_passivant": {"r²SCAN": {"−1": "an electron lay in the stack's own empty states, wholly or in part", "−2": "an electron lay in the stack's own empty states, wholly or in part"}}, "run_times": ["r²SCAN relaxation in our DFT code (240 atoms): 43 s on 16 vCPUs (AMD EPYC).", "search of the defect's forms with the learned potential PET-MAD, 6 runs (240 to 241 atoms): 168 to 354 s each on 16 vCPUs (AMD EPYC, Intel Xeon).", "r²SCAN single point with a search for lower states in our DFT code (240 atoms): 144 s on 16 vCPUs (AMD EPYC).", "r²SCAN rough single points on the proposed forms in our DFT code, 14 runs (240 to 241 atoms): 39 to 336 s each on 16 vCPUs (AMD EPYC, AMD EPYC 9755, Intel Xeon, Intel Xeon 6975P-C).", "r²SCAN relaxation in our DFT code, 70 runs (240 to 241 atoms): 10 to 35 s each on one H100.", "relaxations with a learned potential, and not DFT, 14 runs (240 to 241 atoms): 2 to 15 s each on one shared H100.", "r²SCAN single point with a search for lower states in our DFT code, 7 runs (240 to 241 atoms): 12 to 16 s each on one H100.", "HSE06 relaxation in our DFT code (240 atoms): 14 s on one H200.", "HSE06 single point with a search for lower states in our DFT code (240 atoms): 37 s on one H200.", "HSE06 relaxation in our DFT code, 15 runs (240 to 241 atoms): 16 to 39 s each on one H100.", "HSE06 single point with a search for lower states in our DFT code, 7 runs (240 to 241 atoms): 41 to 50 s each on one H100.", "HISS single point with a search for lower states in our DFT code, 5 runs (240 to 241 atoms): 56 to 66 s each on one H100.", "TASK single point with a search for lower states in our DFT code, 4 runs (240 to 241 atoms): 12 to 15 s each on one H100.", "TASK single point with a search for lower states in our DFT code (240 atoms): 131 s on 16 vCPUs (AMD EPYC).", "r²SCAN displacements of hydrogen in our DFT code (241 atoms): 1,639 s on 16 vCPUs (Intel Xeon Platinum 8259CL)."]}